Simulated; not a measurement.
{"material": "amorphous Fe₄₁Ni₃₀B₂₂Zr₇", "nominal_atomic_percent": {"B": 22.0, "Fe": 41.0, "Ni": 30.0, "Zr": 7.0}, "how_its_cells_were_made": "The learned potential PET-OMat-S 1.0 cooled 4 melts of about 100 atoms (starting temperature 2600 to 2800 K) at 70 to 78 K/ps, with its pressure corrected to DFT's, to 45% of their starting temperature, and then to 300 K in a few ps. VASP, in r²SCAN at one k-point, with collinear spin from a ferromagnetic start, then relaxed each glass's atoms and volume at 0 K. So fast a quench leaves more disorder than a real glass has, and the composition may really crystallise or unmix.", "cell": "Number 4 of 4. One cell's values scatter about the glass's.", "atoms_in_the_cell": {"B": 22, "Fe": 41, "Ni": 30, "Zr": 7}, "structure": {"method": "A learned potential's quench, relaxed in r²SCAN by VASP.", "cubic_cell_side_angstrom": 10.248, "positions_angstrom": {"B": [[5.56, 7.16, 4.62], [0.42, 5.21, 1.33], [1.08, 0.06, 8.89], [7.15, 2.11, 7.25], [4.73, 9.63, 0.76], [4.42, 2.3, 10.18], [6.64, 3.25, 4.36], [9.01, 7.42, 10.07], [7.9, 6.24, 5.39], [9.83, 5.89, 0.03], [1.44, 5.0, 6.54], [9.26, 4.83, 8.94], [2.09, 0.73, 2.57], [8.28, 2.21, 0.59], [7.12, 5.23, 1.59], [1.81, 3.28, 6.61], [3.34, 8.77, 5.73], [2.43, 7.98, 7.01], [4.65, 3.35, 4.37], [1.72, 8.25, 3.6], [8.82, 8.8, 2.84], [9.01, 1.11, 3.61]], "Fe": [[2.37, 10.21, 7.1], [4.27, 3.32, 1.74], [8.64, 6.6, 1.93], [7.52, 1.55, 5.1], [7.72, 5.85, 9.81], [6.22, 1.03, 1.09], [1.42, 0.22, 0.66], [3.1, 10.19, 4.23], [3.51, 0.32, 9.41], [10.09, 5.05, 3.2], [1.99, 5.93, 10.23], [4.34, 8.63, 7.69], [6.38, 3.36, 0.34], [0.49, 9.86, 3.09], [5.77, 1.76, 8.7], [3.56, 4.48, 6.12], [5.81, 6.6, 2.73], [3.78, 5.18, 3.79], [3.65, 6.33, 1.63], [9.13, 1.71, 7.2], [8.95, 0.27, 1.52], [5.83, 5.06, 5.18], [7.81, 0.68, 9.35], [3.62, 2.49, 8.07], [4.22, 6.81, 6.12], [1.05, 8.86, 5.52], [2.91, 9.01, 1.89], [8.06, 5.75, 7.45], [1.54, 4.07, 4.55], [1.94, 6.6, 5.41], [3.28, 6.39, 8.23], [2.17, 4.26, 1.83], [1.26, 1.92, 8.02], [4.07, 7.88, 10.13], [2.88, 2.46, 3.37], [7.82, 3.82, 6.16], [9.83, 5.42, 5.5], [5.55, 2.67, 6.15], [9.96, 7.48, 4.01], [8.1, 3.2, 8.87], [4.66, 0.51, 6.68]], "Ni": [[9.71, 9.31, 9.68], [1.76, 6.32, 3.03], [7.98, 8.07, 8.5], [7.85, 5.13, 3.77], [8.98, 7.77, 6.21], [7.44, 7.84, 4.05], [10.1, 3.94, 7.36], [7.27, 10.18, 3.28], [9.06, 9.77, 4.9], [2.01, 8.54, 9.02], [6.54, 7.28, 6.41], [3.69, 7.69, 3.83], [0.48, 3.93, 9.92], [9.99, 1.54, 9.77], [5.55, 5.77, 0.45], [3.81, 4.35, 9.95], [5.95, 4.17, 2.77], [5.85, 7.12, 8.73], [2.35, 2.41, 0.1], [2.11, 4.34, 8.31], [9.28, 3.12, 4.37], [5.31, 1.53, 3.75], [3.18, 2.13, 5.67], [5.3, 9.11, 5.07], [10.09, 9.8, 7.34], [5.79, 9.63, 9.23], [5.21, 9.15, 2.63], [8.71, 4.16, 1.02], [7.67, 2.37, 2.61], [3.82, 0.99, 1.59]], "Zr": [[7.26, 9.78, 6.8], [5.65, 4.65, 8.05], [0.3, 6.85, 8.07], [0.7, 1.41, 5.2], [0.57, 7.89, 1.27], [0.25, 2.43, 2.05], [7.09, 8.49, 0.89]]}}, "density": {"method": "The volume that VASP's r²SCAN gave after the learned potential's quench.", "known_error": "Against 31 measured amorphous metals it was 3% high on average, and its root-mean-square error in a change was 9%.", "g_per_cm3": 7.6}}